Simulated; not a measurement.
{"formula": "CaGeO3", "space_group": "R-3", "property": "orbital make-up of the electronic states", "method": {"name": "r²SCAN, with Löwdin's projections of the states", "program": "our DFT code", "known_error": "In our tests on 61 crystals, our DFT code and VASP agreed within 0.05 eV on a centre and 1 point on a share nine times in ten, but another choice of orbitals often changes a share by 10 to 60% of itself, and typically moves a centre by 0.1 eV, or by 0.3 for an early metal's d and 0.7 for a metal's p."}, "notes": ["Our DFT code projects the states on free atoms' orbitals, made orthogonal by Löwdin's method, and our own script averages over energy, so counts and shares are approximate.", "A shell's centre is the mean energy of the middle 80% of its filled states, over all its element's atoms, and its marks are the means around their 10% and 90% points. Its count includes its share of the bonds, so a formally empty shell has one too.", "What a shell has below the lowest energy that is counted, as in the 2s bands of N, O and F, is left out, so its count can be short.", "Energies are from the valence-band top, and states are counted down to −12 eV, or −17 for Ge 4s. A shell may have gaps between its marks, so its centre is a mean and needn't be a level. Weight in a distant band can pull a mark far out, and the centre too.", "The shares of the highest filled and the lowest empty state are means over any states that are degenerate with them. Those within 0.3 eV can differ, since a flatter band nearby can outweigh that state.", "The empty d shell of Ca is projected on for the shares, and not for the counts.", "The d shell of Ca is wide enough to take in part of the neighbours' states, so its weight in the filled states can be too high.", "The remaining notes are on the crystal's structure and ground state.", "The gap in r²SCAN is typically 20 to 30% too narrow, by our tests."], "caution": "Some of these results are doubtful; see the notes after them.", "structure": {"cell": {"a": 5.146, "c": 15.143}, "sites": [["Ca", "6c", 0, 0, 0.1352], ["Ge", "6c", 0, 0, 0.3408], ["O", "18f", 0.0098, 0.398, 0.9287]], "relaxed_in": "r²SCAN", "starting_structure": "a calculated one from the Open Quantum Materials Database"}, "values": {"filled_shells": {"Ge 4s": {"electrons_per_atom": 0.6, "centre_eV": -6.76, "lower_mark_eV": -7.9, "upper_mark_eV": -5.5}, "Ge 4p": {"electrons_per_atom": 1.0, "centre_eV": -3.75, "lower_mark_eV": -4.8, "upper_mark_eV": -2.0}, "O 2p": {"electrons_per_atom": 5.1, "centre_eV": -1.82, "lower_mark_eV": -4.9, "upper_mark_eV": -0.3}}, "shares_within_0.3_eV_of_the_valence_band_top_percent": {"O 2p": 96, "Ca 3d": 1, "the rest": 2}, "shares_within_0.3_eV_of_the_conduction_band_bottom_percent": {"Ge 4s": 26, "O 2p": 15, "Ca 3d": 1, "the rest": 58}, "shares_of_the_highest_filled_state_percent": {"O 2p": 97, "Ca 3d": 1, "the rest": 2}, "shares_of_the_lowest_empty_state_percent": {"Ge 4s": 24, "O 2p": 12, "the rest": 64}}, "ground_state": {"method": "r²SCAN", "program": "our DFT code", "energy_above_hull_meV_per_atom": 83, "magnetic_order": "none"}, "notes_on_the_results": {"notes": ["The rest of the states lies in shells that aren't named, such as most elements' outer s, or in no orbital, as between the atoms. At the conduction-band bottom it is so large that the named shells are a poor description. Most metals' empty p shells aren't projected on, so their neighbours' counts and shares take in part of that weight.", "The remaining notes are on the crystal's structure and ground state.", "The crystal lies 83 meV per atom above another structure of this formula, one from the Materials Project in space group I4_1/a."]}, "run_times": {"this_property": ["Our DFT code, r²SCAN single point with density of states, 2 runs (10 atoms, 6×6×6 k-mesh, 13×13×13 k-mesh for the density of states): 12 to 14 s each on 16 vCPUs (AMD EPYC).", "Of these, the runs added for the analysis of the shells (methods run: r²SCAN) used 3.7 vCPU-minutes.", "Of these, the runs added for the analysis of the band edges (methods run: r²SCAN) used 3.2 vCPU-minutes.", "A calculation may also rest on runs that weren't added for it."]}}